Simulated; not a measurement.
{"formula": "YRu4B4", "space_group": "I4_1/acd", "property": "surface energy and work function", "of": {"face": "(0 0 1)", "termination": "2 B, with 2 Ru at 0.29 Å beneath it as cut"}, "method": {"name": "r²SCAN on a slab", "program": "dft", "known_error": "In our r²SCAN tests, work functions were 0.2 eV too low on average and up to 0.7 (37 faces of 16 crystals), and five elements' mean surface energies within 21% of measurement; compounds' are untested."}, "notes": ["The surface stress is rough: in our test on one face of a metal, it went from 0.8 to 1.9 N/m with the mesh and the thickness.", "The slab is bare and stoichiometric. A learned potential (PET-OMat) chose its cut and starting positions, from which r²SCAN relaxed it. A reconstruction may have been missed, and no other thickness was tried."], "values": {"surface_energy_J_per_m2": 2.3, "work_function_eV": 5.02, "tensile_surface_stress_averaged_over_directions_N_per_m": 3.7, "outer_atoms_move_out_from_slab_middle_A": {"B": -0.1}}, "structure": {"origin_choice": 2, "cell": {"a": 7.447, "c": 14.992}, "sites": [["Y", "8b", 0, 0.25, 0.125], ["Ru", "32g", 0.1153, 0.102, 0.4366], ["B", "32g", 0.1413, 0.0829, 0.2937]], "relaxed_in": "r²SCAN", "starting_structure": "a measured one from the Crystallography Open Database", "slab": {"atoms": 72, "thickness_A": 15.0, "surface_cell": {"a": 7.45, "b": 7.45, "gamma": 90.0}}}, "ground_state": {"method": "r²SCAN", "program": "dft", "energy_above_hull_meV_per_atom": 0, "magnetic_order": "none"}, "notes_on_the_results": {"notes": ["The cut breaks 14.4 Ru–B (2.28 Å), 14.4 Ru–Ru (2.76 to 2.98 Å), 14.4 Y–B (3.01 Å), 14.4 Y–Ru (3.15 Å) and 7.2 B–B (1.80 Å) bonds per nm², for the two new faces together."]}, "run_times": {"this_property": ["The learned potential PET-OMat, first guess at the structure, which DFT may not use (36 atoms): 13 s on 4 vCPUs (AMD EPYC).", "The learned potential PET-OMat, screening and relaxations of candidate slabs, 4 runs: from 58 s (at most 112 atoms, 1 face) to 8.2 min (at most 200 atoms, 6 faces) on 16 vCPUs, summing to 12 min.", "r²SCAN relaxation in a fixed cell, 6 runs (72 atoms, cell with vacuum): from 45 s (25 k-points, 5 steps) to 1.8 min (25 k-points, 6 steps) on 16 vCPUs, summing to 8.8 min.", "r²SCAN single point, 10 runs: from 51 s (36 atoms, 576 k-points) to 3.3 min (36 atoms, 480 k-points) on 16 vCPUs, summing to 17 min.", "Together these used 10 vCPU-hours.", "These runs were for 6 cuts of its faces together."]}}